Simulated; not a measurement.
{"series": "Binding of L, with a charge of −1, to give Mo(IV) with 5 × L, at a net charge of −1", "what_changes": "the ligand L", "about": "These values are gathered from the members' own records, and the series may have further members that aren't given here. A pair of members is compared in the methods that have both. The methods disagree on it if two put it in opposite orders, each by more than any stated margin, and it's otherwise too close to tell if one is within that margin. Signs are counted likewise. A percentage is null where the mean size is within the margin. Agreement between methods doesn't show that they're right.", "quantities": [{"quantity": "log₁₀ K of binding, with 12 outer waters", "methods_and_checks": ["Single points in def2-TZVPD and SMD water, with any CCSD(T) in a local approximation (DLPNO) and near its basis limit, on B3LYP-D4's structures and vibrations of the lowest forms that a learned potential proposed, at 25 °C. Any CCSD(T) has ωB97M-V's outer waters. All methods share their arrangements, which scatter by about 6 kJ/mol a solute, so small differences between members may be chance. Against 553 binding constants that were measured, or follow from measured constants, ωB97M-V's values with 12 outer waters were 2.5 powers of ten off on average (50% of their mean size), with a mean error of +1.8. The other methods' average misses were: PBE0-D3(BJ) 3.3, r²SCAN-D4 2.9, CCSD(T) 2.5 (on 131). Between like-charged cases that differ only in the ion or the ligand, the 2741 changes were off by 67% of their measured mean size, and 92% of the 1754 of a power of ten or more had the right sign. Within one oxidation state, the 2708 changes were off by 67% of their measured mean size, and 92% of the 1736 of a power of ten or more had the right sign. The check of ωB97M-V, whose marks were 2 powers of ten, 50% and 85%, was missed."], "members": [{"member": "chloride, as Cl⁻", "note": "[MoCl₄(H₂O)₂] + Cl⁻ ⇌ [MoCl₅(H₂O)]⁻ + H₂O.", "ωB97M-V": -2.6, "PBE0-D3(BJ)": -3.1, "r²SCAN-D4": -4.2}, {"member": "fluoride, as F⁻", "note": "[MoF₄(H₂O)₂] + F⁻ ⇌ [MoF₅(H₂O)]⁻ + H₂O. Its record lists a doubt.", "ωB97M-V": 1.1, "PBE0-D3(BJ)": 0.9, "r²SCAN-D4": 0.6}], "agreement": {"margin": 0.5, "all methods": {"on_each_member's_sign": {"agree": 2, "disagree": 0}, "on_each_pair's_order": {"agree": 1, "disagree": 0}}, "PBE0-D3(BJ) against ωB97M-V": {"on_each_member's_sign": {"agree": 2, "disagree": 0}, "on_each_pair's_order": {"agree": 1, "disagree": 0}, "mean_difference": -0.35, "mean_absolute_difference_as_percent_of_the_mean_size": 18.9, "mean_absolute_difference_in_changes_between_members_as_percent_of_their_mean_size": 8.1}, "r²SCAN-D4 against ωB97M-V": {"on_each_member's_sign": {"agree": 2, "disagree": 0}, "on_each_pair's_order": {"agree": 1, "disagree": 0}, "mean_difference": -1.05, "mean_absolute_difference_as_percent_of_the_mean_size": 56.8, "mean_absolute_difference_in_changes_between_members_as_percent_of_their_mean_size": 29.7}}}, {"quantity": "log₁₀ K of binding, with no outer waters", "methods_and_checks": ["Single points in def2-TZVPD and SMD water, with any CCSD(T) in a local approximation (DLPNO) and near its basis limit, on B3LYP-D4's structures and vibrations of the lowest forms that a learned potential proposed, at 25 °C. Each species' form was chosen by ωB97M-V, allowing for outer waters, and so needn't be its lowest without them, or in another method. Against 553 binding constants that were measured, or follow from measured constants, ωB97M-V's values with no outer waters were 9.3 powers of ten off on average (185% of their mean size), with a mean error of +9.3. The other methods' average misses were: PBE0-D3(BJ) 10.0, r²SCAN-D4 10.1, LC-ωPBE-D3(BJ) 10.4, CCSD(T) 9.1 (on 188). Between like-charged cases that differ only in the ion or the ligand, the 2741 changes were off by 121% of their measured mean size, and 93% of the 1754 of a power of ten or more had the right sign. Within one oxidation state, the 2708 changes were off by 120% of their measured mean size, and 93% of the 1736 of a power of ten or more had the right sign. The check of ωB97M-V, whose marks were 2 powers of ten, 50% and 85%, was missed."], "members": [{"member": "chloride, as Cl⁻", "note": "[MoCl₄(H₂O)₂] + Cl⁻ ⇌ [MoCl₅(H₂O)]⁻ + H₂O.", "ωB97M-V": 7.6, "PBE0-D3(BJ)": 8.2, "r²SCAN-D4": 8.0, "LC-ωPBE-D3(BJ)": 8.1}, {"member": "fluoride, as F⁻", "note": "[MoF₄(H₂O)₂] + F⁻ ⇌ [MoF₅(H₂O)]⁻ + H₂O. Its record lists a doubt.", "ωB97M-V": 18.8, "PBE0-D3(BJ)": 18.7, "r²SCAN-D4": 19.7, "LC-ωPBE-D3(BJ)": 18.1}], "agreement": {"margin": 0.5, "all methods": {"on_each_member's_sign": {"agree": 2, "disagree": 0}, "on_each_pair's_order": {"agree": 1, "disagree": 0}}, "PBE0-D3(BJ) against ωB97M-V": {"on_each_member's_sign": {"agree": 2, "disagree": 0}, "on_each_pair's_order": {"agree": 1, "disagree": 0}, "mean_difference": 0.25, "mean_absolute_difference_as_percent_of_the_mean_size": 2.7, "mean_absolute_difference_in_changes_between_members_as_percent_of_their_mean_size": 6.3}, "r²SCAN-D4 against ωB97M-V": {"on_each_member's_sign": {"agree": 2, "disagree": 0}, "on_each_pair's_order": {"agree": 1, "disagree": 0}, "mean_difference": 0.65, "mean_absolute_difference_as_percent_of_the_mean_size": 4.9, "mean_absolute_difference_in_changes_between_members_as_percent_of_their_mean_size": 4.5}, "LC-ωPBE-D3(BJ) against ωB97M-V": {"on_each_member's_sign": {"agree": 2, "disagree": 0}, "on_each_pair's_order": {"agree": 1, "disagree": 0}, "mean_difference": -0.1, "mean_absolute_difference_as_percent_of_the_mean_size": 4.5, "mean_absolute_difference_in_changes_between_members_as_percent_of_their_mean_size": 10.7}}}, {"quantity": "the product's shortest bond from the centre to that ligand, in Å", "methods_and_checks": ["B3LYP-D4 in C-PCM water, with no outer waters. Each species' form was chosen by ωB97M-V, allowing for outer waters, and so needn't be its lowest without them, or in another method."], "members": [{"member": "chloride, as Cl⁻", "note": "In [MoCl₅(H₂O)]⁻.", "B3LYP-D4": 2.38}, {"member": "fluoride, as F⁻", "note": "In [MoF₅(H₂O)]⁻.", "B3LYP-D4": 1.94}]}]}